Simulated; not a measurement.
{"formula": "Cs2PbPuSe4", "space_group": "P2/m", "property": "refractive index and optical absorption", "method": {"name": "r²SCAN+rVV10 by independent particles, moved to HSE06's gap, without excitons, local fields, phonons or spin–orbit coupling", "program": "dft", "known_error": "We have no test on magnets, and in our tests on 54 other crystals with direct gaps over 1.2 eV, it missed the refractive index measured below the gap by 3% on average."}, "notes": ["In a magnet one shift for all transitions is crude, and those within an ion's own shell, which colour many such crystals, are missing. With Pb and Pu, spin–orbit coupling could lower the edge by anything from almost nothing to about 1.2 eV, and no value from this spectrum is corrected for that. If p, d or f levels of Pb and Pu form a band edge, spin–orbit coupling mixes them, which can brighten a weak or forbidden transition, though not one that parity forbids, and can shrink the spread between polarisations. r²SCAN+rVV10 misplaces the f levels of Pu, so the transitions from or to them are unreliable.", "Spin–orbit coupling, which is left out, splits a partly filled f shell, and may change the gap and this spectrum markedly.", "The onsets share the error of HSE06's gap. We have no test on such magnets, and in our tests on four magnetic dioxides of actinides HSE06 missed the measured gap by 0.3 eV on average.", "The remaining notes are on the crystal's structure and ground state.", "A partly filled 5f shell has several states in r²SCAN, and a calculation can end in one that is up to 0.1 eV per atom above the lowest, with another gap and another ranking of the magnetic orders.", "r²SCAN puts the filled 5f levels of plutonium too high and the empty ones too low, so the real gap may be much wider than r²SCAN's.", "r²SCAN+rVV10 can choose the wrong magnetic order, or give one to a crystal that really has none."], "caution": "Some of these results are doubtful; see the notes after them.", "values": {"refractive_index_at_long_wavelengths": 2.69, "electronic_permittivity": 7.25, "refractive_index_at_589_nm": 2.6, "refractive_index_at_589_nm_by_polarisation": {"at 30° from a": 2.56, "at 47° from c": 2.58, "along b": 2.65}, "birefringence_at_long_wavelengths": 0.456, "birefringence_at_589_nm": 0.086, "abbe_number": null, "onset_of_direct_absorption_at_1_per_μm_eV": 1.06, "onset_above_band_gap_eV": 0.28, "onset_of_direct_absorption_at_10_per_μm_eV": 1.52, "direct_absorption_at_589_nm_per_μm": 5.6, "efficiency_of_an_ideal_solar_cell_0.5_μm_thick_by_direct_absorption_percent": 20.7}, "structure": {"cell": {"a": 7.582, "b": 4.357, "c": 8.59, "beta": 106.76}, "sites": [["Cs", "1a", 0, 0, 0], ["Cs", "1e", 0.5, 0.5, 0], ["Pb", "1f", 0, 0.5, 0.5], ["Pu", "1g", 0.5, 0, 0.5], ["Se", "2m", 0.2553, 0, 0.6908], ["Se", "2n", 0.2893, 0.5, 0.3145]], "relaxed_in": "r²SCAN+rVV10", "starting_structure": "a calculated one from the Alexandria database"}, "ground_state": {"method": "r²SCAN+rVV10", "program": "dft", "energy_above_hull_meV_per_atom": 0, "magnetic_order": "antiferromagnetic"}, "notes_on_the_results": {"notes": ["Every transition is moved up by 0.38 eV, which makes the least direct gap 0.81 eV, as in HSE06. The band gap in HSE06 is 0.77 eV, and without phonons nothing is absorbed between the two.", "The transition across r²SCAN+rVV10's least direct gap is forbidden or nearly so: its Kane energy 2|p|²/m is under 0.01 eV. No transition at that point up to 3.0 eV higher has a mean Kane energy of 1 eV.", "Some polarisation reaches 1 per μm at 1.04 eV, and at 1.29 eV all of them do, a spread of 0.25 eV. The first polarisation lies along b and the last nearly perpendicular to the ab plane, 90° apart.", "Up to 8 eV, the mean ε₂, smoothed by 0.1 eV, has peaks of 3.0 at 1.4 eV, 1.8 at 2.3 eV, 8.9 at 4.4 eV and 9.4 at 5.2 eV.", "Light of 589 nm lies above the direct gap, so the index there is the real part of a complex one, which we haven't tested and which can change fast with the wavelength. The mean index rises by 0.1359 from 656 to 486 nm, for an Abbe number of 11.8, which doesn't count, since the crystal absorbs at or near those wavelengths.", "Sunlight (AM1.5G) offers 56.3 mA/cm² above the band gap of 0.77 eV, of which a film 500 nm thick on a mirror, with no reflection at its front, absorbs 46.2. With only the radiative loss of a perfect absorber with that gap, a film's efficiency would be 20.7%.", "The remaining notes are on the crystal's structure and ground state.", "The ground state's moments on plutonium are the spins alone, without the orbital moments that spin–orbit coupling brings. The real moments on plutonium, and their order, may be quite different, or they may vanish."]}, "run_times": {"this_property": ["HSE06 single point with band energies (16 atoms, 18 k-points, bands at 7 k-points, spin-polarised): 26 min on 16 vCPUs (AMD EPYC).", "HSE06 single point with band energies (16 atoms, 18 k-points, bands at 7 k-points, spin-polarised): 14 min on 32 vCPUs (Intel Xeon).", "PBEsol+U single point, 2 runs (16 atoms, 6 k-points, spin-polarised): 16 to 44 s each on 4 vCPUs (AMD EPYC).", "PBEsol+U search for the lowest filling of the orbitals (16 atoms, 6 k-points, spin-polarised, light settings): 95 s on 4 vCPUs (AMD EPYC).", "r²SCAN+rVV10 single point with independent-particle optics, 2 runs (16 atoms, 72 k-points, spin-polarised): 63 s (1 k-point for the optics, 46 empty bands) and 45 min (117 empty bands, k·p interpolation between the k-points) on 16 vCPUs (AMD EPYC).", "Together these used 27 vCPU-hours."]}}